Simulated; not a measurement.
{"formula": "MnNbVO6", "space_group": "Pca2_1", "property": "band gap", "method": {"name": "HSE06, without phonons or spin–orbit coupling", "program": "dft", "known_error": "In our tests on 44 magnetic insulators of 3d metals, HSE06 missed the measured gap, mostly an edge of absorption, by 0.7 eV on average, and was usually too wide."}, "notes": ["The least direct gap is taken within one spin.", "HSE06's band edges were sought on its k-mesh, at points where the ground state's bands lie at or near their edges, and where its own levels pointed to a narrower gap. So a place that symmetry doesn't fix is usually taken from those bands, and is only rough.", "Coordinates of k are in the reciprocal axes of the conventional cell.", "The remaining notes are on the crystal's structure and ground state.", "r²SCAN+U can choose the wrong magnetic order, or give one to a crystal that really has none."], "caution": "The crystal's structure or ground state is in some doubt; see the notes after the results.", "values": {"band_gap_eV": 2.1, "gap_type": "indirect", "valence_top_at": "near k = (0.13, 0, 0.33)", "conduction_bottom_at": "near k = (0.28, 0.5, 0)", "least_direct_gap_eV": 2.26, "least_direct_gap_at": "near k = (0.22, 0, 0.18)", "sizes_of_the_largest_moments_within_atomic_spheres_μB": {"Mn": 4.15, "V": 0.16}}, "structure": {"cell": {"a": 5.678, "b": 14.094, "c": 4.964}, "sites": [["Mn", "4a", 0.0657, 0.2371, 0], ["Nb", "4a", 0.0604, 0.592, 0.0067], ["V", "4a", 0.0702, 0.9177, 0.9932], ["O", "4a", 0.1075, 0.9958, 0.6443], ["O", "4a", 0.1234, 0.1581, 0.355], ["O", "4a", 0.1282, 0.5057, 0.3312], ["O", "4a", 0.1393, 0.3242, 0.6607], ["O", "4a", 0.1497, 0.6569, 0.6841], ["O", "4a", 0.1559, 0.855, 0.2842]], "relaxed_in": "r²SCAN+U (U = 1.7 eV on Mn and 1 eV on V)", "starting_structure": "a calculated one from the Open Quantum Materials Database"}, "ground_state": {"method": "r²SCAN+U", "program": "dft", "energy_above_hull_meV_per_atom": 11, "band_gap_eV": 1.3, "magnetic_order": "ferromagnetic", "kind_of_order_is_decided_in_this_method": false}, "notes_on_the_results": {"notes": ["Both edges belong to the majority spin.", "The remaining notes are on the crystal's structure and ground state.", "The magnetic order is undecided, since the lowest states are too close to rank with confidence."]}, "run_times": {"this_property": ["HSE06 single point with band energies (36 atoms, 18 k-points, bands at 9 k-points, spin-polarised): 2.5 min on 16 vCPUs (AMD EPYC)."]}}